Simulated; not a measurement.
{"property": "migration barrier, by several methods", "host": "SnO2", "host_structure": "rutile", "defect": "interstitial Ca", "charge": 2, "unpaired_electrons": 0, "definition": "The highest point of the lowest path that was found on which the guest can travel without end in at least one direction, counted from the defect's lowest form (a form is a relaxed local minimum), at a fixed charge and spin. As for diffusion in equilibrium, the path needn't pass through that form, though a guest that starts there has to get out of it first. The guest may take a host atom's site while that atom stays beside it (within 3.3 Å for the lowest form, unless the path has a lower one, and about 4.7 Å on the way, or 0.3 Å more in the larger cell). It leaves out the energy to form the defect, and any trapping at others. That path is r²SCAN's, for travel along [0 0 1]. Only this charge was tried. It needn't be the stable one at a given Fermi level.", "in_every_method": "The structures are r²SCAN's, in fixed supercells on the host's r²SCAN lattice, and the other methods' values are at those. A method shares the doubts of those that it builds on. There is no zero-point, thermal or spin–orbit term, and the two functionals have no added dispersion term. The values are for supercells with no spin polarisation, and a state with opposite moments on two parts of the defect can be lower. A charged cell has a uniform background, and no correction, which would nearly cancel in a barrier.", "check_against_measurements": "The only measured barriers of interstitials in oxides were of H, Li and He in TiO₂, SnO₂ and In₂O₃. The methods agreed far better with each other than with those. The search can miss a lower form or path, which no later method would mend, and a measured barrier can include trapping or be along a harder direction.", "methods": [{"method": "r²SCAN", "program": "dft", "how": "Plane-wave PAW DFT, on the host's r²SCAN lattice, with the supercell fixed and all atoms free. Forms were relaxed from many starts and joined by climbing-image elastic bands, in r²SCAN at 420 eV, in 72 sites with one mean-value k-point. The search then went on from its low forms and hops in 270 sites with one mean-value k-point. In all it took 60 relaxations and 34 bands in r²SCAN. r²SCAN's barrier is from single points on the deciding structures, at 520 eV with 2×2×2 k-points. Those runs were made earlier, and aren't among the times below.", "known_error": "It missed 5 measured barriers in oxides by 0.42 eV on average (at worst 1.16 too low).", "barrier_eV": 0.21}, {"method": "HSE06", "program": "dft", "how": "r²SCAN's value, plus the change from r²SCAN to HSE06 in self-consistent single points, in 72 sites at 520 eV with one mean-value k-point.", "known_error": "It missed 5 measured barriers in oxides by 0.44 eV on average (at worst 1.17 too low).", "barrier_eV": 0.23}, {"method": "RPA+ on r²SCAN's orbitals", "program": "dft", "how": "r²SCAN's value, plus the change from r²SCAN to exact exchange with random-phase correlation and a local short-range correction, evaluated once on r²SCAN's orbitals. That is for the whole cell of 72 sites at 500 eV, without the cores' correlation, at the one k-point (½, ½, 0).", "known_error": "It missed 5 measured barriers in oxides by 0.47 eV on average (at worst 1.16 too low). Another k-point moved its change by up to 0.24 eV in a test with a small gap, and by 0.03 or less in four others.", "barrier_eV": 0.26, "each_run_with_its_scf": ["16.3 minutes on 32 vCPUs, with 20 GiB", "10.1 minutes on 32 vCPUs, with 20 GiB"]}, {"method": "RPA+ on HSE06's orbitals", "program": "dft", "how": "HSE06's value, plus the change from HSE06 to exact exchange with random-phase correlation and a local short-range correction, evaluated once on HSE06's orbitals. That is for the whole cell of 72 sites at 500 eV, without the cores' correlation, at the one k-point (½, ½, 0).", "known_error": "It missed 5 measured barriers in oxides by 0.47 eV on average (at worst 1.16 too low). Other k-points moved its change by up to 0.05 eV in five hops in Si and Ge.", "barrier_eV": 0.26, "each_run_with_its_scf": ["21.2 minutes on 32 vCPUs, with 28 GiB", "18.1 minutes on 32 vCPUs, with 28 GiB"]}, {"method": "CCSD(T) embedded in RPA+", "program": "dft", "how": "The value in RPA+ on HSE06's orbitals, plus the change when coupled cluster with singles, doubles and perturbative triples replaces it for 56 electrons on and around 1 Ca and 6 O, in the same cell and at the same k-point. It keeps about 8 to 11 virtual natural orbitals for each occupied one, with an MP2 correction for more. The rest of the crystal stays in RPA+.", "known_error": "It missed 5 measured barriers in oxides by 0.46 eV on average (at worst 1.13 too low). A larger region or more virtual orbitals moved it by up to 0.03 eV in five simple closed-shell hops.", "barrier_eV": 0.26, "each_run_with_its_scf_and_rpa": ["41.0 minutes on 32 vCPUs, with 36 GiB", "41.3 minutes on 32 vCPUs, with 34 GiB"]}], "warnings_in_those_runs": {"correlation_precision": "With these settings, the correlated method runs partly below double precision."}, "structures": {"about": "r²SCAN's places in the smaller cell, in Å, of the atoms near the change, at the minimum and then at the saddle, where like atoms are paired by nearness. The saddle needn't lie beside the minimum, so the arrows needn't show a single hop, and an atom's periodic image may be nearer to the guest than the place that is shown. A star marks CCSD(T)'s region.", "unit_cell_ang": [[4.76, 0.0, 0.0], [0.0, 4.76, 0.0], [0.0, 0.0, 3.2]], "supercell_ang": [[9.52, 0.0, 0.0], [0.0, 9.52, 0.0], [4.76, 4.76, 9.601]], "atoms": ["Ca* 0.00 0.00 0.00 → 0.00 0.00 0.79", "O* 1.18 1.74 0.00 → 1.08 1.65 0.04", "O* -1.18 -1.74 0.00 → -1.08 -1.66 0.04", "O* 1.45 -0.87 1.49 → 1.65 -1.08 1.55", "O* -1.45 0.87 1.49 → -1.65 1.08 1.55", "O* 1.45 -0.87 -1.49 → 1.41 -0.83 -1.46", "O* -1.45 0.87 -1.49 → -1.40 0.83 -1.46", "Sn 2.73 0.10 0.00 → 2.68 0.06 -0.04", "Sn -2.73 -0.10 0.00 → -2.68 -0.06 -0.04", "O -0.91 -1.48 3.16 → -0.83 -1.41 3.05", "O 0.92 1.48 3.16 → 0.83 1.40 3.05", "Sn 0.00 -2.52 1.63 → 0.06 -2.68 1.63", "Sn 0.00 2.52 1.64 → -0.06 2.68 1.63", "Sn 0.00 2.52 -1.64 → 0.02 2.40 -1.61", "Sn 0.00 -2.52 -1.64 → -0.02 -2.40 -1.61"]}, "run_times": ["r²SCAN single point, in the DFT code, 2 runs (73 atoms): 7 to 8 s each on 16 vCPUs (AMD EPYC).", "HSE06 single point, in the DFT code, 2 runs (73 atoms): 34 to 38 s each on 16 vCPUs (AMD EPYC).", "RPA+ single point on r²SCAN's orbitals, in the DFT code, 2 runs (73 atoms): 606 to 977 s each on 32 vCPUs (AMD EPYC).", "RPA+ single point on HSE06's orbitals, in the DFT code, 2 runs (73 atoms): 1,086 to 1,275 s each on 32 vCPUs (AMD EPYC).", "CCSD(T) within RPA+ single point on HSE06's orbitals, in the DFT code, 2 runs (73 atoms): 2,462 to 2,479 s each on 32 vCPUs (AMD EPYC)."]}